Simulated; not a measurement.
{"formula": "HfZrMn4", "space_group": "P6_3mc", "property": "altermagnetism and spin splitting", "method": {"name": "r²SCAN", "program": "dft", "known_error": "Its classing of a given order agreed with a second analysis for all 137 antiferromagnets in our tests, so it is as sure as the calculated order and structure."}, "notes": ["The values leave out spin–orbit coupling.", "The remaining notes are on the crystal's structure and ground state.", "r²SCAN can give a metal moments that are too large, or that the real one lacks, and can choose the wrong order.", "r²SCAN's large moments on Mn made several metals' volumes over 5% too large in our tests."], "caution": "The crystal's structure or ground state is in some doubt; see the notes after the results.", "values": {"is_altermagnet": false, "largest_spin_moment_within_a_sphere_μB": 3.3, "best_other_order_less_best_altermagnet_meV_per_magnetic_atom": -175}, "structure": {"cell": {"a": 5.196, "c": 8.325}, "sites": [["Hf", "2b", "1/3", "2/3", 0], ["Zr", "2b", "1/3", "2/3", 0.3628], ["Mn", "2a", 0, 0, 0.4322], ["Mn", "6c", 0.1709, 0.8291, 0.6813]], "relaxed_in": "r²SCAN", "starting_structure": "a calculated one, made by putting other elements into a structure from the Materials Project or the Crystallography Open Database and relaxing it with the learned potential PET-OMat"}, "ground_state": {"method": "r²SCAN", "program": "dft", "energy_above_hull_meV_per_atom": 3, "magnetic_order": "antiferromagnetic"}, "notes_on_the_results": {"notes": ["In the calculated order, spins are opposed in 2/3 of the Mn2–Mn2 pairs at 2.53 Å and in all of the Mn1–Mn2 pairs at 2.59 Å. An element's sites are numbered as they come in the structure. The real crystal's pattern can be another.", "It isn't an altermagnet, since a translation takes one spin's atoms to the other's, which makes the two spins' bands the same at every k-point. Of the orders that were searched, the best altermagnet lies 175 meV per Mn higher. That compares the best order of each sort on the structure and k-points of the search's rougher runs, and so leaves out what each gains by relaxing.", "The remaining notes are on the crystal's structure and ground state.", "A non-collinear magnetic order, of which none was calculated, is likely to be lower.", "In its magnetic order, a distortion strains the crystal by up to 1.3% and shifts atoms by up to 0.07 Å, which is averaged out in the structure that is given."]}}